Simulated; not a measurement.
{"material": "amorphous SiO₂/largely crystalline HfO₂ with an oxide layer of 50% V and 50% W", "family": "dipole layers between amorphous silica and largely crystalline hafnia", "design": {"dopant": "V", "codopant": "W", "share": 50}, "added_cations_1e14_per_cm2": {"V": 3.63, "W": 3.63}, "method": "Learned potentials made this structure. NEP89 quenched the two films, and PET-MAD relaxed them, and then, with every mass set to 25 u, melted the middle of the stack at 5000 K, held it at 3200 K for 4.5 ps, cooled it to 1400 K in 9 ps and then to 100 K, and relaxed it. r²SCAN at 500 eV (PAW, Γ point, dipole correction) then relaxed it for up to 12 steps, towards 0.12 eV/Å. Atoms tagged 0 stayed where the potentials put them, and those tagged 2 moved as one body. The undoped stacks' and crystalline oxides' values were calculated beforehand in the DFT code, with the same PAW files. A threshold shift is the vacuum step of a blank, which is the same stack with a layer of HfO₂, less this stack's. Each film's order is measured by the strongest Bragg peak of its outermost 12 cations, which is 1 in a perfect crystal. With only that many atoms, even a glass has a sizeable peak by chance. They are mostly atoms that are held during the melt, so either film can be less ordered nearer the layer. A cell counts only if a chain of bonds to oxygen joins the silica to the hafnia. By our own rule, a bond is within 1.25 times the sum of two covalent radii, or 3.1 Å for Ag, Cd, Hg, Tl, Pb, Bi and Po. This test wasn't applied to the blank's cells, or to those of the check against measurements.", "check_against_measurements": "This method missed its check: for six elements, differences between mean shifts were 0.32 V off, where 0.25 was allowed and predicting no change gives 0.44. That supports a large change's direction, and not its size. The other quantities are unchecked. No measured shift was compared for V. No measured shift was compared for W.", "limits": "There is no silicon channel, gate metal or fixed charge, and the layer was put at the interface by hand. The potentials have no explicit long-range electrostatics. PET-MAD's energies favour large dipoles more than r²SCAN's do, so it probably exaggerates differences between layers. The slab's free faces can set its gap. The melt's height is fixed by an assumed volume for each oxide, which the added thickness mostly repeats.", "zero_of_the_shifts": "The blank only adds HfO₂ to HfO₂, which should shift nothing, yet its vacuum step lies 0.26 ± 0.05 V from that of the stack with no layer, for an unknown cause. So the zero of these shifts is unsure by about that much, and those from the blank were mostly more negative than the measured ones. This layer's mean shift is negative from the blank and positive from the stack with no layer, so the calculation doesn't show which way it moves a threshold.", "threshold_shift_of_all_cells_V": {"mean": -0.227, "standard_error": 0.069, "cells": 107, "mean_from_the_stack_with_no_layer": 0.031}, "r2SCAN": {"vacuum_step_hafnia_less_silica_eV": -1.046, "slab_gap_eV": 1.645, "highest_filled_state_shares": {"Si": 0.0, "O": 0.95, "Hf": 0.05, "W": 0.0, "V": 0.0}, "lowest_empty_state_shares": {"Si": 0.0, "O": 0.24, "Hf": 0.04, "W": 0.0, "V": 0.73}, "threshold_shift_V": -0.737, "largest_force_left_eV_per_angstrom": 0.113, "dopants": {"V": {"effective_coordination_number": 3.97, "oxygen_bond_angstrom": 1.735, "share_of_its_oxygens_on_Si": 0.12, "share_of_its_oxygens_on_Hf": 0.69}, "W": {"effective_coordination_number": 4.31, "oxygen_bond_angstrom": 1.823, "share_of_its_oxygens_on_Si": 0.15, "share_of_its_oxygens_on_Hf": 0.65}}, "strongest_Bragg_peak_of_the_outermost": {"Hf": 1.0, "Si": 0.65}, "fewest_bonds_to_cut_to_part_the_films": 4, "Si_O_Si_bridges": 44, "oxygens_on_one_Si": 8, "O_O_bonds": 0}, "structure_from_the_learned_potentials": {"cell_angstrom": [10.5, 10.5, 30.0], "elements": "Si Si Si O O Si O Si O O O O O Si O Si O Si O O O Si O O Si O O O O O Si Si Si O Si Si O Si O O O O Si O Si O O O O O Si Si O O O Si Si O O O Si O O Si O O O O O O O O O O Hf O Hf Hf Hf O O Hf O O O O O O Hf Hf O Hf Hf O O Hf Hf O O Hf Hf Hf O O O Hf O Hf O Hf Hf O O O O O Hf O O Hf O O O O O O O O O O Hf O O O O O Hf O O Hf O O O Hf W O O W V O O W O O O V O O V O O O O O W O O O O V O O O O", "tags": "011111111000010101011101111100100011001111100111110000000001000010010111211122221121122112212122121221212111221211121122111121211211222121222221111111111111111111111111111111", "positions_angstrom": [[6.223, 4.49, 6.37], [5.931, 4.452, 9.392], [8.202, 2.644, 10.236], [4.487, 3.094, 12.17], [9.5, 7.763, 13.127], [0.666, 5.764, 10.686], [0.82, 5.058, 9.217], [1.203, 9.896, 15.224], [0.581, 7.373, 10.527], [4.187, 0.811, 5.719], [7.568, 8.087, 5.821], [6.368, 3.982, 7.898], [7.666, 4.291, 5.622], [5.256, 7.674, 12.083], [9.73, 7.758, 7.302], [4.575, 1.496, 11.804], [4.166, 2.169, 7.914], [7.443, 0.62, 12.09], [9.373, 4.705, 7.556], [8.338, 1.931, 11.692], [5.273, 5.227, 14.144], [2.942, 9.673, 12.546], [4.89, 8.663, 6.174], [1.982, 9.595, 13.834], [8.637, 10.168, 14.834], [6.672, 5.813, 9.784], [8.168, 7.553, 10.604], [7.235, 10.331, 10.679], [3.679, 10.112, 8.013], [10.27, 10.38, 7.03], [7.493, 0.152, 9.106], [9.988, 9.17, 8.044], [6.169, 7.696, 6.63], [6.127, 0.39, 8.195], [6.775, 7.415, 9.753], [3.47, 5.889, 10.546], [9.416, 6.224, 5.273], [9.2, 7.764, 5.768], [9.529, 3.464, 9.863], [2.122, 5.331, 11.288], [4.28, 8.762, 12.79], [2.263, 9.297, 11.105], [1.754, 8.294, 9.921], [8.571, 9.499, 8.721], [10.389, 3.931, 8.569], [5.626, 8.193, 10.585], [8.224, 1.576, 9.019], [6.721, 3.351, 10.308], [2.978, 7.202, 9.628], [8.129, 10.315, 13.29], [9.216, 4.729, 5.926], [3.746, 9.859, 6.393], [6.428, 7.874, 8.254], [5.076, 3.48, 5.764], [2.205, 9.547, 5.852], [0.645, 10.102, 5.697], [0.906, 2.618, 6.027], [0.977, 9.071, 8.664], [0.717, 1.18, 5.225], [4.338, 4.784, 9.663], [3.995, 2.358, 6.293], [5.842, 6.102, 6.332], [2.51, 2.918, 5.901], [4.596, 0.791, 8.676], [4.503, 1.106, 10.236], [0.59, 2.769, 7.647], [10.373, 3.712, 5.35], [3.337, 0.743, 12.489], [10.183, 8.895, 5.002], [6.686, 7.352, 12.784], [5.93, 0.99, 12.511], [4.401, 6.326, 11.796], [9.751, 4.62, 23.176], [7.831, 0.702, 15.784], [6.845, 0.856, 17.482], [3.692, 6.189, 18.77], [1.002, 0.485, 23.469], [6.251, 8.393, 24.566], [2.747, 3.146, 24.568], [6.251, 9.867, 23.177], [0.481, 3.135, 21.058], [9.012, 2.984, 18.108], [6.25, 1.894, 22.984], [2.853, 3.984, 20.355], [6.106, 4.246, 20.465], [4.499, 1.85, 24.941], [1.0, 1.855, 24.942], [4.295, 0.902, 21.273], [6.617, 2.379, 20.453], [9.75, 3.148, 24.569], [2.752, 9.87, 23.183], [8.065, 7.625, 17.03], [6.247, 3.145, 24.568], [0.857, 4.958, 14.474], [1.001, 7.103, 24.942], [9.754, 8.398, 24.57], [2.678, 5.924, 20.574], [2.751, 1.897, 22.983], [8.633, 0.934, 18.647], [4.5, 0.483, 23.468], [4.498, 5.731, 23.462], [7.281, 4.786, 15.15], [6.254, 7.143, 22.979], [7.89, 0.631, 21.293], [7.996, 1.85, 24.94], [2.542, 2.109, 20.916], [1.468, 7.318, 19.499], [10.01, 7.6, 20.278], [8.001, 7.1, 24.935], [1.0, 5.736, 23.466], [9.835, 1.144, 20.615], [0.996, 4.297, 24.995], [9.689, 9.556, 20.28], [9.447, 7.439, 18.416], [6.922, 2.701, 18.46], [4.499, 4.291, 24.99], [2.255, 7.907, 17.696], [0.644, 5.751, 21.266], [9.756, 1.899, 22.985], [2.751, 8.395, 24.568], [4.906, 4.395, 16.999], [5.979, 0.556, 19.422], [8.392, 8.695, 15.464], [4.054, 7.285, 16.51], [7.999, 4.292, 24.991], [7.941, 7.727, 20.619], [9.753, 9.87, 23.182], [1.263, 9.777, 18.343], [3.006, 0.958, 19.215], [6.25, 4.617, 23.176], [7.529, 9.578, 19.933], [6.31, 3.016, 14.436], [4.502, 7.098, 24.935], [2.749, 7.147, 22.982], [9.761, 7.149, 22.982], [1.56, 6.056, 17.002], [7.999, 5.732, 23.464], [1.131, 0.678, 21.351], [2.747, 4.619, 23.18], [8.0, 0.481, 23.469], [4.503, 9.54, 24.993], [7.999, 9.542, 24.994], [1.003, 9.545, 24.998], [6.413, 6.247, 20.746], [4.236, 9.824, 19.973], [8.314, 5.403, 21.327], [0.413, 1.778, 18.774], [8.497, 6.7, 12.297], [9.82, 4.408, 20.836], [8.618, 2.899, 20.414], [0.1, 3.576, 16.812], [4.994, 6.154, 17.478], [4.489, 6.143, 21.363], [3.062, 8.943, 20.832], [10.232, 10.451, 14.871], [1.665, 0.827, 17.997], [6.575, 6.351, 16.287], [9.807, 5.513, 11.528], [4.904, 3.659, 13.811], [8.081, 3.572, 16.451], [6.302, 6.659, 18.71], [3.599, 3.116, 14.892], [3.857, 9.153, 18.31], [1.274, 8.543, 16.095], [0.299, 5.189, 16.066], [4.99, 1.462, 16.771], [1.846, 0.582, 16.223], [2.692, 2.737, 17.437], [8.139, 5.282, 13.46], [4.04, 2.842, 16.569], [5.661, 8.755, 20.458], [9.13, 5.988, 15.993], [9.768, 4.697, 19.167], [7.202, 9.283, 17.92]]}, "structure_after_r2SCAN": {"cell_angstrom": [10.5, 10.5, 30.0], "elements": "Si Si Si O O Si O Si O O O O O Si O Si O Si O O O Si O O Si O O O O O Si Si Si O Si Si O Si O O O O Si O Si O O O O O Si Si O O O Si Si O O O Si O O Si O O O O O O O O O O Hf O Hf Hf Hf O O Hf O O O O O O Hf Hf O Hf Hf O O Hf Hf O O Hf Hf Hf O O O Hf O Hf O Hf Hf O O O O O Hf O O Hf O O O O O O O O O O Hf O O O O O Hf O O Hf O O O Hf W O O W V O O W O O O V O O V O O O O O W O O O O V O O O O", "tags": "011111111000010101011101111100100011001111100111110000000001000010010111211122221121122112212122121221212111221211121122111121211211222121222221111111111111111111111111111111", "positions_angstrom": [[6.223, 4.49, 6.37], [5.919, 4.446, 9.391], [8.198, 2.631, 10.228], [4.342, 3.071, 12.091], [9.401, 7.627, 13.192], [0.629, 5.758, 10.682], [0.81, 5.067, 9.208], [0.992, 9.821, 15.129], [0.553, 7.366, 10.527], [4.187, 0.811, 5.719], [7.568, 8.087, 5.821], [6.368, 3.982, 7.898], [7.666, 4.291, 5.622], [5.184, 7.652, 12.078], [9.73, 7.758, 7.302], [4.495, 1.467, 11.783], [4.166, 2.169, 7.914], [7.37, 0.601, 12.04], [9.373, 4.705, 7.556], [8.312, 1.884, 11.671], [5.043, 5.201, 14.128], [2.867, 9.64, 12.54], [4.89, 8.663, 6.174], [1.823, 9.564, 13.763], [8.419, 10.086, 14.777], [6.643, 5.813, 9.808], [8.114, 7.571, 10.625], [7.17, 10.32, 10.633], [3.679, 10.112, 8.013], [10.27, 10.38, 7.03], [7.49, 0.152, 9.082], [9.988, 9.17, 8.044], [6.169, 7.696, 6.63], [6.127, 0.39, 8.195], [6.726, 7.418, 9.762], [3.429, 5.858, 10.523], [9.416, 6.224, 5.273], [9.2, 7.764, 5.768], [9.533, 3.442, 9.861], [2.082, 5.316, 11.284], [4.196, 8.719, 12.807], [2.24, 9.281, 11.079], [1.734, 8.274, 9.909], [8.571, 9.499, 8.721], [10.389, 3.931, 8.569], [5.556, 8.182, 10.582], [8.222, 1.574, 9.004], [6.719, 3.349, 10.304], [2.942, 7.17, 9.609], [7.978, 10.215, 13.218], [9.216, 4.729, 5.926], [3.746, 9.859, 6.393], [6.428, 7.874, 8.254], [5.076, 3.48, 5.764], [2.205, 9.547, 5.852], [0.645, 10.102, 5.697], [0.906, 2.618, 6.027], [0.977, 9.071, 8.664], [0.717, 1.18, 5.225], [4.318, 4.766, 9.644], [3.995, 2.358, 6.293], [5.842, 6.102, 6.332], [2.51, 2.918, 5.901], [4.596, 0.791, 8.676], [4.442, 1.07, 10.228], [0.59, 2.769, 7.647], [10.373, 3.712, 5.35], [3.29, 0.701, 12.508], [10.183, 8.895, 5.002], [6.607, 7.324, 12.782], [5.872, 1.011, 12.465], [4.354, 6.296, 11.772], [9.404, 4.593, 23.071], [7.584, 0.621, 15.702], [6.534, 0.779, 17.373], [3.36, 6.145, 18.671], [0.655, 0.458, 23.364], [5.904, 8.366, 24.46], [2.4, 3.12, 24.463], [5.904, 9.84, 23.071], [0.158, 3.099, 20.975], [8.682, 2.938, 18.023], [5.903, 1.868, 22.878], [2.495, 3.926, 20.233], [5.772, 4.157, 20.365], [4.152, 1.823, 24.836], [0.653, 1.828, 24.836], [3.999, 0.905, 21.151], [6.259, 2.284, 20.37], [9.403, 3.122, 24.463], [2.405, 9.843, 23.077], [7.762, 7.558, 16.945], [5.9, 3.119, 24.462], [0.619, 4.909, 14.42], [0.653, 7.076, 24.836], [9.406, 8.371, 24.465], [2.335, 5.854, 20.471], [2.404, 1.87, 22.877], [8.335, 0.87, 18.546], [4.153, 0.456, 23.362], [4.151, 5.705, 23.356], [7.037, 4.766, 15.047], [5.906, 7.117, 22.874], [7.537, 0.558, 21.184], [7.649, 1.824, 24.834], [2.197, 2.054, 20.804], [1.151, 7.293, 19.441], [9.678, 7.513, 20.187], [7.654, 7.073, 24.83], [0.652, 5.71, 23.36], [9.487, 1.051, 20.479], [0.649, 4.27, 24.889], [9.343, 9.472, 20.199], [9.148, 7.371, 18.314], [6.602, 2.604, 18.374], [4.152, 4.264, 24.884], [1.952, 7.845, 17.624], [0.29, 5.703, 21.165], [9.409, 1.872, 22.879], [2.404, 8.369, 24.463], [4.544, 4.305, 16.941], [5.658, 0.465, 19.3], [8.141, 8.616, 15.392], [3.735, 7.198, 16.386], [7.652, 4.266, 24.885], [7.596, 7.633, 20.485], [9.406, 9.843, 23.076], [0.944, 9.728, 18.225], [2.697, 0.913, 19.101], [5.902, 4.59, 23.071], [7.191, 9.486, 19.841], [6.078, 2.984, 14.337], [4.155, 7.071, 24.829], [2.402, 7.12, 22.876], [9.414, 7.122, 22.877], [1.221, 5.989, 16.991], [7.652, 5.705, 23.358], [0.785, 0.64, 21.241], [2.4, 4.592, 23.074], [7.653, 0.455, 23.363], [4.155, 9.513, 24.888], [7.652, 9.515, 24.888], [0.656, 9.518, 24.893], [6.067, 6.159, 20.646], [3.922, 9.795, 19.871], [7.975, 5.343, 21.223], [0.114, 1.733, 18.689], [8.404, 6.625, 12.276], [9.474, 4.327, 20.748], [8.281, 2.823, 20.344], [-0.247, 3.507, 16.706], [4.658, 6.078, 17.377], [4.143, 6.063, 21.254], [2.727, 8.973, 20.756], [10.012, 10.358, 14.803], [1.359, 0.779, 17.89], [6.269, 6.284, 16.222], [9.744, 5.502, 11.48], [4.672, 3.637, 13.745], [7.728, 3.537, 16.388], [5.958, 6.574, 18.628], [3.342, 3.056, 14.778], [3.543, 9.085, 18.221], [1.049, 8.459, 15.978], [0.005, 5.127, 15.993], [4.673, 1.393, 16.676], [1.602, 0.516, 16.127], [2.329, 2.666, 17.294], [7.949, 5.161, 13.342], [3.706, 2.761, 16.465], [5.321, 8.699, 20.379], [8.833, 5.926, 15.886], [9.428, 4.627, 19.078], [6.901, 9.211, 17.82]]}, "notes_on_the_results": {"note": "This is one small cell. Its step scatters from cell to cell by 0.6 to 1.2 V, depending on the layer, so only the mean of many is a prediction. A state's shares are as the DFT code divides it among the atoms, and another division would give other shares. In 26 of the 107 cells in the mean, cutting 3 bonds or fewer would part the two films. The other 81 have a mean shift of −0.27 ± 0.08 V."}, "run_times": ["melt and quench of 2 cells with the learned potential PET-MAD, 64 runs (174 atoms): 2,150 to 5,982 s each on 4 vCPUs (AMD EPYC, Intel Xeon).", "r²SCAN relaxation, 128 runs (174 atoms): 134 to 1,128 s each on 16 vCPUs (AMD EPYC, Intel Xeon).", "HSE06 single point (174 atoms): 727 s on 16 vCPUs (AMD EPYC)."]}